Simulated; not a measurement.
{"formula": "Re", "space_group": "P6_3/mmc", "property": "dilute substitutional solute", "of": {"solute": "Cu"}, "method": {"name": "r²SCAN supercell, relaxed in a fixed cell and corrected for its strain", "program": "dft", "known_error": "In pure non-magnetic metals, plain r²SCAN missed 22 measured heats of solution by 0.13 eV on average and up to 0.5, 32 changes of volume by 0.6 Å³ and up to 3.8, with transition metals' the worst, and 18 bindings with a vacancy by 0.07 eV and up to 0.2, and all three heats at saturation were 0.3 to 0.7 eV too high."}, "notes": ["One atom of Cu took the place of one of Re in a supercell of 48 atoms that repeats every 9.6 Å, and the atoms were relaxed in the fixed cell.", "No site between the atoms was calculated. Each relaxation kept its starting symmetry, so a lower form with less would have been missed. Zero-point motion and the entropy of vibrations are left out.", "The values leave out spin–orbit coupling."], "caution": "The crystal's structure or ground state is in some doubt; see the notes after the results.", "values": {"replaces": "Re", "heat_of_solution_from_its_element_eV": 0.69, "heat_of_solution_at_saturation_eV": 0.69, "change_of_volume_Å3_per_solute_atom": -2.5, "strongest_binding_with_a_neighbouring_vacancy_eV": 0.07}, "structure": {"cell": {"a": 2.758, "c": 4.462}, "sites": [["Re", "2c", "1/3", "2/3", 0.25]], "relaxed_in": "r²SCAN", "starting_structure": "a measured one from the Crystallography Open Database"}, "ground_state": {"method": "r²SCAN", "program": "dft", "energy_above_hull_meV_per_atom": 0, "magnetic_order": "none"}, "notes_on_the_results": {"notes": ["Its heat of solution is 0.69 eV, counted from fcc Cu (space group Fm-3m). None of the compounds of Cu that were calculated would form first, so the heat at saturation is the same. The higher that is, the less dissolves.", "Relaxing moves the nearest atoms: 12 Re by 0.02 Å inwards on average. By the cell's stress and the host's bulk modulus, each atom of Cu would shrink the crystal by 2.5 Å³, or 17% of a mean atom's volume. The Cu has next to no moment.", "Its binding energy with a vacancy of Re at 2.76 Å is 0.07 eV, so they attract. There the Cu hardly moves towards the empty site or away. With other neighbours it is −0.01 eV for Re at 2.74 Å. Each is counted from the solute and the vacancy in cells of their own, with every cell corrected for its strain.", "The remaining notes are on the crystal's structure and ground state.", "Learned potentials relaxed some other structures of this formula and put them higher, and DFT didn't calculate them, so one may still be lower."]}, "run_times": {"this_property": ["Choice of a supercell: 3 s on 16 vCPUs (Intel Xeon).", "r²SCAN single point, 3 runs (2 atoms, 5,184 k-points): 8 to 11 s each on 4 vCPUs, summing to 28 s.", "r²SCAN single point, 8 runs: from 35 s (47 atoms, 25 k-points, spin-polarised) to 5.3 min (47 atoms, 6×6×6 k-mesh) on 16 vCPUs (AMD EPYC), summing to 18 min.", "r²SCAN relaxation in a fixed cell, 8 runs (25 k-points): from 25 s (48 atoms, 5 steps) to 88 s (47 atoms, 7 steps) on 16 vCPUs (AMD EPYC), summing to 7.5 min.", "Together these used 6.7 vCPU-hours.", "Its runs, timed or not, include those on the perfect crystal, but not any shared ones behind its elements' energies and its competing phases."]}}